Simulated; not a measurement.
{"formula": "Na2AgCuF8", "space_group": "P-1", "property": "spin–orbit splittings at the band edges", "method": {"name": "r²SCAN with spin–orbit coupling", "program": "dft", "known_error": "In our tests on 11 semiconductors with no atom heavier than tellurium, r²SCAN's split-off energies were typically 5% under the measured ones (in Carrier and Wei, arXiv:cond-mat/0403409), while its gaps are usually too narrow, and its spin splittings have had only one test against measurement (Sakano et al., arXiv:1205.3005)."}, "notes": ["The bands, and so the gap, were made self-consistent with spin–orbit coupling, with no atom moved.", "The crystal has an inversion, which with time reversal keeps every level twofold, so no band's spins are split.", "Coordinates of k are in the reciprocal axes of the conventional cell.", "The remaining notes are on the crystal's structure and ground state.", "In our tests on oxides and fluorides of Cu or Ag that is beyond divalent, the gap in r²SCAN was typically 45 to 65% narrower than HSE06's, which may itself be too wide."], "values": {"r²SCAN_gap_without_the_coupling_eV": 1.52, "r²SCAN_gap_with_the_coupling_eV": 1.51, "valence_top_at": "zone-boundary point k = (0, 0.5, 0)", "conduction_bottom_at": "near k = (0.33, 0.33, −0.37)", "valence_spin_splitting_meV": 0, "valence_spin_splitting_coefficient_α_eV_Å": 0, "conduction_spin_splitting_meV": 0, "conduction_spin_splitting_coefficient_α_eV_Å": 0}, "structure": {"cell": {"a": 4.802, "b": 4.868, "c": 7.153, "alpha": 83.43, "beta": 84.18, "gamma": 84.32}, "sites": [["Na", "2i", 0.4988, 0.4978, 0.259], ["Ag", "1a", 0, 0, 0], ["Cu", "1b", 0, 0, 0.5], ["F", "2i", 0.1658, 0.1939, 0.3052], ["F", "2i", 0.1685, 0.194, 0.7733], ["F", "2i", 0.2854, 0.7436, 0.4954], ["F", "2i", 0.3095, 0.7185, 0.9963]], "relaxed_in": "r²SCAN", "starting_structure": "a calculated one from the Alexandria database"}, "ground_state": {"method": "r²SCAN", "program": "dft", "energy_above_hull_meV_per_atom": 37, "magnetic_order": "none"}, "notes_on_the_results": {"notes": ["Without the coupling, neither edge is a threefold level that lies clear of the other bands, so no split-off energy is given."]}, "run_times": {"this_property": ["r²SCAN+SOC single point with band energies (12 atoms, 64 k-points, with a search for the band edges over many further k-points): 8 s on 16 vCPUs (AMD EPYC)."]}}